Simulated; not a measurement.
{"formula": "ZnO", "space_group": "P6_3mc", "property": "Pockels effect", "method": {"name": "r²SCAN perturbation theory for χ⁽²⁾, the Raman tensors, the Born charges and the vibrations at Γ, in a clamped cell at 0 K and at low optical frequency", "program": "The DFT code, with our own scripts for combining those by Veithen, Gonze and Ghosez's formula", "known_error": "In our tests on three crystals whose gaps in r²SCAN are under 1.5 eV, CdSe's r was 0.9 times the measured one, GaAs's 1.4 times, and CuCl's had the wrong sign."}, "notes": ["r is in Voigt's notation, with x along a and z along c. Symmetry gives the entries that aren't listed, and all change sign in the inverted crystal.", "Each largest value is over all polarisations of the light and directions of the field. The field's sense, which isn't given, is the one that makes r positive, and its parts' signs follow that.", "A field E changes the refractive index n by −n³rE/2.", "r²SCAN can make the gap of an oxide of Zn far too narrow and the electrons' response too large, as in our tests it made ZnO's d₃₃ three times what Zu et al. (arXiv:2304.14532) measured.", "The remaining notes are on the crystal's structure and ground state.", "A crystal with this formula and space group has been made, but this one began from another, predicted structure, and needn't have the same arrangement of atoms.", "The gap of an oxide of Zn, Cd, In or tetravalent Sn in r²SCAN is often half the real one."], "structure": {"cell": {"a": 3.223, "c": 20.989}, "sites": [["Zn", "2a", 0, 0, 0], ["Zn", "2b", "1/3", "2/3", 0.1251], ["Zn", "2b", "1/3", "2/3", 0.3749], ["Zn", "2b", "1/3", "2/3", 0.7501], ["O", "2a", 0, 0, 0.094], ["O", "2b", "1/3", "2/3", 0.2191], ["O", "2b", "1/3", "2/3", 0.469], ["O", "2b", "1/3", "2/3", 0.8439]], "relaxed_in": "r²SCAN", "starting_structure": "a calculated one from the Open Quantum Materials Database"}, "values": {"largest_r_pm_per_V": 4.28, "largest_n3r_pm_per_V": 40.6, "largest_n3r_over_the_permittivity_along_the_field_pm_per_V": 4.35, "of_the_largest_r": {"light_polarised": "along c", "field": "along c", "electrons_part_pm_per_V": 4.8, "ions_part_pm_per_V": -0.52, "clamped_permittivity_along_the_field": 9.34, "vibrations_that_give_most": [{"frequency_cm-1": 387, "part_pm_per_V": -0.52, "kinetic_energy": "80% on O and 20% on Zn"}]}, "r_pm_per_V": {"r33": 4.28, "r13": -2.13, "r51": -2.04}, "electrons_parts_pm_per_V": {"r33": 4.8, "r13": -2.24, "r51": -2.24}, "ions_parts_pm_per_V": {"r33": -0.52, "r13": 0.11, "r51": 0.2}, "refractive_indices_for_light_polarised": {"across c": 2.115, "along c": 2.118}}, "measured": ["Measured on ZnO (zincite, P63mc): refractive index 2.013 (at 589 nm, in the basal plane, natural mineral, contains Mn).", "Measured on ZnO (zincite, P63mc): refractive index 2.02 (at 589 nm, along c).", "Measured on ZnO (zincite, P63mc): refractive index 2.013 (at 589 nm, in the basal plane).", "Measured on ZnO (zincite, P63mc): refractive index 2 (at 656.3 nm, along c).", "Measured on ZnO (zincite, P63mc): refractive index 2.008 (at 589 nm, in the basal plane).", "Measured on ZnO (wurtzite, P63mc): refractive index 2.01 (single crystal, at 600 nm, along c)."], "ground_state": {"method": "r²SCAN", "program": "dft", "energy_above_hull_meV_per_atom": 7, "magnetic_order": "none"}, "notes_on_the_results": {"notes": ["The electrons' response keeps r²SCAN's own gap, which is about 1.2 eV on its k-mesh, though a mesh can miss the band edges. The cell is clamped, as above its acoustic resonances, so the part that a piezoelectric strain adds is left out.", "The product n³r is largest for about the same light and field as r.", "The ratio of n³r to the clamped permittivity along the field is largest for about the same light and field as r.", "The remaining notes are on the crystal's structure and ground state.", "The crystal lies 7 meV per atom above another structure of this formula, a measured one (COD 2300450) in space group P6_3mc too but with its atoms arranged differently."]}, "run_times": {"this_property": ["r²SCAN DFPT Raman tensors and χ⁽²⁾ with their ground state (16 atoms, 98 k-points, 338-point k-mesh for the density and further k-points of its own for the field's response): 7.7 min on 16 vCPUs (AMD EPYC).", "r²SCAN DFPT Γ-point phonons, permittivity and Born charges with their ground state (16 atoms, 200 k-points, further k-points of its own for the field's response): 96 s on 16 vCPUs (AMD EPYC).", "Together these used 2.5 vCPU-hours."]}}